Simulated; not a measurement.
{"formula": "CaLaPt5Ge2", "space_group": "P4/mmm", "property": "electric field gradients and quadrupole couplings", "method": {"name": "r²SCAN", "program": "dft", "known_error": "These runs use's own PAW data, which differ from the ground state's."}, "notes": ["The gradients are for atoms at rest. Vzz is the tensor's principal value of largest size. A coupling is the size of eQVzz/h, for the isotope's tabulated quadrupole moment Q (Stone, IAEA, INDC(NDS)-0833, 2021). A site's number counts its element's sites in the structure's order.", "Spin–orbit coupling is left out, which can move the gradients at and beside Pt. In our tests it moved some heavy elements' by next to nothing, and Bi's in Bi₂Se₃ by over half."], "caution": "Some of these results are doubtful; see the notes after them.", "values": {"sites": {"Ca": {"Vzz_1e21_V_per_m2": -1.99, "asymmetry": 0.0, "isotope": "43Ca", "quadrupole_coupling_size_MHz": 1.96, "highest_NQR_line_MHz": 0.42}, "La": {"Vzz_1e21_V_per_m2": null}, "Pt1": {"Vzz_1e21_V_per_m2": -12.6, "asymmetry": 0.0, "Vzz_axis": "along c (towards a neighbouring Ge)"}, "Pt2": {"Vzz_1e21_V_per_m2": -5.37, "asymmetry": 0.61, "Vzz_axis": "at right angles to c"}, "Ge": {"Vzz_1e21_V_per_m2": 4.22, "asymmetry": 0.0, "isotope": "73Ge", "quadrupole_coupling_size_MHz": 20.0, "highest_NQR_line_MHz": 3.34}}}, "structure": {"cell": {"a": 4.287, "c": 9.173}, "sites": [["Ca", "1a", 0, 0, 0], ["La", "1b", 0, 0, 0.5], ["Pt", "1d", 0.5, 0.5, 0.5], ["Pt", "4i", 0, 0.5, 0.2674], ["Ge", "2h", 0.5, 0.5, 0.1355]], "relaxed_in": "r²SCAN", "starting_structure": "a calculated one from the Alexandria database"}, "ground_state": {"method": "r²SCAN", "program": "dft", "energy_above_hull_meV_per_atom": 86, "magnetic_order": "none"}, "notes_on_the_results": {"notes": ["In 10²¹ V/m², Vzz comes out as +0.12 (asymmetry 0.00) at La. That isn't given as a value, since it changes much with the k-points.", "By Löwdin's projections in the DFT code, Pt1's d orbitals hold 9.04 electrons, and dxy + dx²−y² − (dxz + dyz)/2 − dz² is +0.01, with z along the axis of Vzz; Pt2's d orbitals hold 9.03 electrons, and dxy + dx²−y² − (dxz + dyz)/2 − dz² is +0.15, with z along the axis of Vzz. These counts move charge from anions to cations, so they compare only between sites with like neighbours, and to about 0.03 electron. A positive imbalance makes Vzz more positive, but uneven p orbitals, which aren't counted, often outweigh it.", "The gradient at Pt1 and Pt2 is what is left of large parts that cancel.", "At Ca and Ge, a coarser mesh of k-points may change the gradient by up to a quarter, or by 0.04 × 10²¹ V/m² where it is small.", "We haven't compared a gradient at Pt1 and Pt2 with measurement, so the known error doesn't cover it."]}, "run_times": {"this_property": ["r²SCAN single point with electric field gradients (9 atoms, 2,352 k-points): 2.8 min on 4 vCPUs (Intel Xeon).", "r²SCAN single point with electric field gradients on a coarser k-mesh as a check (9 atoms, 1,152 k-points): 77 s on 4 vCPUs (Intel Xeon).", "r²SCAN single point (9 atoms, 512 k-points): 25 s on 4 vCPUs (AMD EPYC).", "Together these used 18 vCPU-minutes."]}}